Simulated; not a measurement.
{"film": "amorphous In–Ga–Zn oxide (In:Ga:Zn = 5:1:3)", "defect": "one H in an oxygen vacancy", "method": "Plane-wave PAW DFT in VASP 6.6.1, with the potentials In_d, Ga_d_GW, Zn, O and H, at 450 eV, in a periodic amorphous cell of about 72 metal atoms, made self-consistent at the one k-point (¼, ¼, ¼). Each run begins with a rough one in PBEsol, which in a charged cell gives a BRMIX warning, as it starts from neutral atoms. Every run is a single point at a structure that r²SCAN relaxed in our DFT code, in a cell that a learned potential had quenched. A defect's structure is a minimum from a search about one site. It needn't be the lowest there, nor its charge the stable one. The cell has one defect for about 100 O, and a uniform background cancels any charge. Its O are matched to the perfect film's by the least movement, which also names any vacant site, and a distance from the defect is from the nearest of that site and its H. r²SCAN and LAK are meta-GGAs, and HSE06 is a screened hybrid. A shift is a core electron's binding energy, as XPS sees it, less its element's mean in the perfect cell. An initial-state shift has no hole, and is that of the depth of r²SCAN's 1s level, for the metals too. A shift with the hole comes from the cost in total energy of taking an electron from one atom's O 1s, In 3d, Ga 2p or Zn 2p shell and out of the cell, while the valence electrons relax, without spin, and the atoms and the other core electrons are held. That cost less the 1s level's depth is set against its mean over eight O, or two atoms of that metal, drawn at random from the perfect cell, and the difference is added to the initial-state shift. A defect's cell is aligned with the perfect one on the levels of the half of the atoms that lie furthest from the defect. The atoms described are any hydroxyl's O, the nearest metal to any H on metal and, where electrons are trapped, the nearby metal or pair of metals whose spheres gain most s electrons in r²SCAN. Beside an H, those must also match the metals that hold the electrons in our DFT code. If that leaves no O or no metal, the most changed one is added, which is that within 4 Å whose 1s level the defect moves most, up or down. In, Ga and Zn count as bonded to O within 2.65, 2.35 and 2.5 Å, and to H within 2.45, 2.2 and 2.25, and H to O within 1.3.", "film's_making": "The film is modelled by 6 cubic, periodic and stoichiometric cells of 168 atoms, with no surface and no hydrogen of their own. A learned potential cooled each from a melt, at 10 K/ps from 1,900 to 700 K, at no pressure. 2 more of this film's cells were dropped for beginning to crystallise. r²SCAN relaxed the cells to zero pressure, though a cube keeps a shear stress of about 1 GPa, and aged them: it put a vacancy (neutral, and +2) or a proton at each O, or a hydride beside each metal atom, relaxed, undid that and relaxed again, and kept any form that was over 0.04 eV lower with no O–O or metal–metal bond. A wider search can still find lower ones. A sputtered or ALD film isn't made so, and its structure may differ.", "known_errors": "An initial-state shift can have the wrong sign beside a defect: in our first 450 or so defects, r²SCAN's hole added 0.4 to 1.0 eV at a hydroxyl, and took 0.3 to 1.0 eV from a metal with trapped electrons, 0.2 ± 0.1 from a hydride's metal and 0.1 ± 0.2 from an O beside a vacancy. Beside a charged defect that was alone, with no free carriers, the shifts would be roughly 0.2 eV higher for each positive charge and lower for each negative one, which can be 100% of them, and that isn't added. The few drawn atoms leave the zero of the shifts with a hole unsure by about 0.04 eV, or 8% of a shift of 0.5 eV. In five defects' cells, a cutoff of 600 eV or four k-points moved r²SCAN's shifts by at most 0.01 eV, or 2% of their mean size. Between gases, such shifts were within about 5% of those of PySCF with all electrons, though each metal had only two or three gases. No larger cell was tried, and no second code has repeated a film.", "lab_check": "Against hydroxyls' measured O 1s shifts in eight crystalline hydroxides and oxyhydroxides, r²SCAN's were 14% (0.16 eV) off on average, mostly too small, which passes our bar of 25%. LAK's and HSE06's were 12% off. In amorphous InGaZnO₄, ZnGa₂O₄ and ZnAl₂O₄, seven separations of O 1s from a metal's line, less the same in that metal's own oxide, were 92% (0.23 eV) off in r²SCAN, which misses that bar, though the sources themselves scatter by 0.1 to 0.3 eV. The shifts of metal–metal bonds in GaSe and InSe had the right sign and were 33% too small, but are too few for a test. No shift at a vacancy or a hydride was checked.", "series": "XPS shifts: single H atoms in oxygen vacancies in amorphous In–Ga–Zn oxide (In:Ga:Zn = 5:1:3)", "cell": {"name": "cell 2, site 94", "atoms_with_no_defect": "In40 Ga8 Zn24 O96", "side_Å": 12.97, "film's_density_g/cm³": 6.31}, "charge": "−1", "hydrogen_is": "H on metal", "metals_about_the_vacant_site_in_the_perfect_film": "In3Zn", "atoms_within_4_Å_of_the_defect_or_described_below,_by_their_numbers_in_this_cell,_xyz_in_Å": "the vacant site: 0.29 0.14 -0.61; H 167: 0.00 0.00 0.00; Zn 62: -0.02 -0.57 1.53; In 4: 1.85 -0.45 -1.50; In 33: -1.97 -0.26 -0.38; In 6: 0.23 1.58 -2.64; O 165: -1.68 1.53 -1.53; O 77: -2.09 1.27 1.18; O 155: -1.82 -1.52 1.43; O 87: 1.26 -2.03 1.52; O 96: -1.36 -2.13 -1.39; O 90: 0.58 0.67 2.89; O 160: -0.57 -0.21 -3.69; O 102: 1.24 -2.16 -2.96; O 164: 1.09 3.37 -1.66; Zn 54: -0.76 2.12 2.74; O 136: 3.49 -1.48 -0.62; In 9: -1.98 3.00 0.05; Zn 52: -1.85 -3.13 0.30; O 81: 3.17 0.88 1.61; O 113: 3.72 1.02 -1.79; In 8: 3.02 -1.12 2.13", "about_this_form": ["A wider search in r²SCAN has since found a lower form at this site and charge.", "In r²SCAN this form's highest filled level lies over the conduction edge or within 0.3 eV of it, so in a larger cell the band may take its electrons.", "Its H is bonded as at charge +1, and metals nearby trap the two further electrons. Except in Ga-rich films with no In, such forms nearly always lie over their site's form at +1 in HSE06, even with the Fermi level at the conduction edge."], "atoms": [{"line": "O 1s of atom 87", "is": "the most changed O within 4 Å", "neighbours_(and_how_many_O_each_metal_has)": "Zn at 1.93 Å (3 O), In at 2.07 Å (4 O), In at 2.10 Å (6 O)", "from_the_defect_Å": 2.83, "in_the_perfect_film": "Zn at 2.02 Å (5 O), In at 2.11 Å (5 O), In at 2.20 Å (6 O), In at 2.22 Å (6 O)", "moved_from_there_Å": 0.33, "initial-state_shift_in_r²SCAN_eV": -0.61, "of_which_the_change_from_the_perfect_film_eV": -0.5, "shift_with_the_hole_eV": {"r²SCAN": -0.76, "LAK": -0.78, "HSE06": -0.78}}, {"line": "Zn 2p of atom 62", "is": "the nearest metal to an H on metal", "neighbours": "O at 1.93, 1.94 and 2.04 Å; H at 1.64 Å; nearest metal In at 2.75 Å", "from_the_defect_Å": 1.64, "in_the_perfect_film": "O at 1.91, 2.02, 2.09, 2.15 and 2.24 Å; nearest metal In at 2.75 Å", "moved_from_there_Å": 0.41, "initial-state_shift_in_r²SCAN_eV": -0.06, "of_which_the_change_from_the_perfect_film_eV": 0.15, "shift_with_the_hole_eV": {"r²SCAN": -0.58, "LAK": -0.66, "HSE06": -0.65}}, {"line": "In 3d of atom 4", "is": "a metal with a share of the trapped electrons", "neighbours": "O at 2.12, 2.33 and 2.40 Å; H at 2.43 Å; nearest metal In at 2.84 Å", "from_the_defect_Å": 1.89, "in_the_perfect_film": "O at 2.07, 2.10, 2.17, 2.22, 2.23 and 2.61 Å; nearest metal Zn at 3.06 Å", "moved_from_there_Å": 1.5, "s_electrons_gained_in_r²SCAN": 0.27, "initial-state_shift_in_r²SCAN_eV": 0.43, "of_which_the_change_from_the_perfect_film_eV": 0.51, "shift_with_the_hole_eV": {"r²SCAN": -0.35, "LAK": -0.33, "HSE06": -0.4}}, {"line": "In 3d of atom 6", "is": "a metal with a share of the trapped electrons", "neighbours": "O at 2.21, 2.21, 2.22, 2.22 and 2.27 Å; nearest metal In at 2.84 Å", "from_the_defect_Å": 2.5, "in_the_perfect_film": "O at 2.17, 2.17, 2.23, 2.23, 2.26 and 2.49 Å; nearest metal In at 3.26 Å", "moved_from_there_Å": 0.25, "s_electrons_gained_in_r²SCAN": 0.08, "initial-state_shift_in_r²SCAN_eV": 0.09, "of_which_the_change_from_the_perfect_film_eV": -0.17, "shift_with_the_hole_eV": {"r²SCAN": -0.46, "LAK": -0.48, "HSE06": -0.53}}], "other_atoms_within_4_Å": {"columns": "the atom (and its neighbours), its distance from the defect in Å, its initial-state shift in r²SCAN, and the change in that from the perfect film, in eV", "rows": ["In 33 (5 O and 1 H, was 6 O) 2.02 -0.15 -0.18", "O 165 (In3Zn) 2.59 0.06 0.12", "O 77 (In2Zn2, was In2Zn3) 2.72 -0.55 -0.32", "O 155 (InZn3) 2.77 -0.31 -0.06", "O 96 (In2Zn2, was In3Zn2) 2.88 -0.37 -0.20", "O 90 (In2Zn2) 3.02 -0.34 -0.02", "O 160 (In2Zn2) 3.21 -0.11 -0.18", "O 102 (In3Zn) 3.42 0.16 -0.03", "O 164 (In3Zn) 3.49 0.07 -0.13", "Zn 54 (5 O) 3.55 -0.64 -0.08", "O 136 (In3, was In4) 3.58 -0.15 -0.21", "In 9 (5 O) 3.59 -0.34 -0.02", "Zn 52 (4 O) 3.64 -0.06 -0.07", "O 81 (In3) 3.66 -0.02 0.14", "O 113 (In4, was In3) 3.73 -0.39 0.46", "In 8 (4 O, was 5 O) 3.86 0.45 -0.10"]}, "initial-state_shifts_in_r²SCAN_of_the_cell's_95_O": {"mean_change_from_the_perfect_film_of_the_12_within_4_Å_eV": -0.08, "greatest_eV": {"here": 1.06, "at_the_same_sites_in_the_perfect_film": 1.08}, "number_over_+0.8_eV": {"here": 2, "at_the_same_sites_in_the_perfect_film": 2}}, "rough_addition_to_the_shifts_beside_the_defect_if_it_were_alone,_with_no_background_or_free_carriers,_as_a_point_charge_in_the_film's_calculated_static_permittivity_eV": -0.18, "mean_seconds_for_one_hole_on_16_vCPUs,_with_the_last_two_starting_from_r²SCAN's_orbitals": {"the start in PBEsol": 324, "r²SCAN": 575, "LAK": 745, "HSE06": 2918}, "run_times": ["r²SCAN ground state, with core levels and field gradients, in VASP, 2 runs (168 atoms): 593 to 614 s each on 16 vCPUs (Intel Xeon).", "single points with a core hole in r²SCAN, then LAK, then HSE06, in VASP, 4 runs (168 atoms): 3,571 to 6,074 s each on 16 vCPUs (AMD EPYC, Intel Xeon).", "LAK ground state, with core levels and field gradients, in VASP (168 atoms): 817 s on 16 vCPUs (Intel Xeon).", "HSE06 ground state, with core levels and field gradients, in VASP (168 atoms): 3,116 s on 16 vCPUs (Intel Xeon)."]}